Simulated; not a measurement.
{"property": "adsorption energy", "adsorbate": "SiMe3(NC4H8)", "adsorbate_name": "trimethyl(pyrrolidino)silane", "adsorbate_formula": "C7H17NSi", "surface": "bare Cu₂O(111)", "series": ["Adsorption of trimethylsilyl compounds, Me3SiX, on bare Cu₂O(111), changing the group X", "Adsorption of SiMe3(NC4H8) on bare oxides, changing the oxide"], "definition": "The energy of the slab with one adsorbate, less those of the relaxed clean slab and the free adsorbate, so that a negative one means binding. It has no zero-point, thermal or spin–orbit term.", "method": "Plane-wave PAW DFT, with a dipole correction and Gaussian smearing of 0.01 eV, extrapolated to none. r²SCAN+rVV10 relaxed the slabs at a cutoff of 570 eV with the Γ point. rev-vdW-DF2, RPBE-D3, HSE06-D3 and ωB97M-V are self-consistent single points on those structures, at 510 eV (570 for ωB97M-V). D3 is the dftd3 library's, with zero damping for RPBE and Becke–Johnson damping for HSE06. The free adsorbate is in a box, at Γ, relaxed from a conformer that the learned potential OrbMol chose. The DFT code's cutoffs are the middle of a smooth edge, and its single points have its search for lower electronic states. The slab's runs have no spin, and that with the adsorbate was tested for a magnetic state.", "slab": "The slab was cut from the bulk crystal, with 4 trilayers, of which the lowest 2 are held. Its back is bare and relaxed. Its cell has 32 O and 64 Cu, and one adsorbate on one side, which is 0.81 per nm².", "search": "The learned potential PET-MAD with D3 and another learned potential proposed poses from 240 starts and 48 further moves. DFT took a few steps in 10 trials, and went on to relax 5. The search was for the whole molecule, and didn't look for its reactions, whose products may lie much lower. Starts were put in contact, so a barrier may lie between the gas and a structure here.", "known_errors": "Against 25 measured energies of small molecules on bare MgO, TiO₂ and ZnO, r²SCAN+rVV10 passed our check. It missed them by 0.12 eV on average (20% of their mean), always binding too strongly, and changes between like cases by 0.08 eV (23%). The other methods' errors in the energies were 9% in rev-vdW-DF2, 17% in RPBE-D3, 24% in HSE06-D3 and 19% in ωB97M-V. None of those adsorbates had Si, so this case counts as unchecked. In 76 adsorptions of molecules on silicon and, less often, its oxide and nitride, mostly weak ones, the mean differences from our values corrected to CCSD(T) were 8% (0.05 eV) for r²SCAN+rVV10, 10% for rev-vdW-DF2, 12% for ωB97M-V, 15% for RPBE-D3 and 17% for HSE06-D3. In 70 random cases, two searches that were at least as thorough as this one differed by over 0.05 eV in five (by up to 1.2 eV, or about 50%), and in a sixth only one of them found a minimum with the molecule whole. So a lower structure is missed in a few per cent or more. In 25 cases, 1.3 to 2 times the area moved the energy by 0.02 eV on average (1%), and 0.19 at most. In 27 cases on nine crystalline faces, a slab half as thick again moved it by 0.01 eV on average (1%) and 0.08 at most, but on rutile TiO₂(110) the thickness moved it by up to 0.3 eV (12%).", "notes": ["This is the stoichiometric face, whose singly bonded Cu have sunk sideways, 1.6 Å from their sites, and move easily. A face without them may be more stable, and wasn't tried.", "Relaxed again without the adsorbate, the slab ended 0.12 eV below its first form in r²SCAN+rVV10, and the energies count from that lower one. The search was then made again on the lowered slab, and its counts are of that second one.", "Relaxed again without the slab, the molecule ended 0.01 eV below its first form in r²SCAN+rVV10, and the energies count from that lower one, which needn't be the lower in the other functionals."], "adsorption_energy_eV": {"r²SCAN+rVV10": -1.65, "rev-vdW-DF2": -1.34, "RPBE-D3": -1.75, "HSE06-D3": -1.74, "ωB97M-V": -1.63}, "agreement": "The 5 functionals agree on the sign. They span 0.41 eV, or 25% of r²SCAN+rVV10's value.", "log10_of_the_desorption_rate_per_s": {"about": "Only an estimate, which takes the binding energy for the barrier. Its prefactor of 1e16 per second is assumed, and could be off by two or three powers of ten. Each 0.1 eV of error in the energy is about another, and r²SCAN+rVV10 mostly binds too strongly, so the true rate is probably higher, and may lie outside the range. A reaction may come first.", "150 °C": {"r²SCAN+rVV10": -4, "range_over_the_functionals": [-5, 0]}, "300 °C": {"r²SCAN+rVV10": 1, "range_over_the_functionals": [1, 4]}}, "in_r²SCAN+rVV10": {"geometry": {"about": "A bond here is a distance within 0.4 Å of the sum of two covalent radii, or 0.3 Å with H.", "binding": "Its N is bonded to 1 Cu of the surface.", "bonds_to_the_surface": {"adsorbate N (which had bonds to 2 C and 1 Si) to surface Cu (which had bonds to 1 O)": {"ang": [1.99], "bond_index_ICOBI": [0.33]}}, "height_of_its_lowest_N_over_the_outermost_O_ang": 1.75, "its_most_changed_bonds_free_and_adsorbed_ang": {"Si–N": [[1.724, 1.826]], "C–N": [[1.465, 1.523], [1.47, 1.524]]}, "angles_free_and_adsorbed_deg": {"at its bonded N": [[110.0, 121.9, 123.3], [105.6, 107.2, 110.4]]}, "largest_move_in_the_slab_but_for_H_ang": {"Cu": 0.87}, "shortest_distance_to_its_periodic_images_ang": 5.33}, "parts_of_the_energy_eV": {"straining_the_slab": 0.53, "straining_the_adsorbate": 0.4, "between_its_periodic_images_without_the_slab": 0.0, "joining_the_two_in_those_shapes": -2.58}, "rVV10's_term_within_the_whole_eV": -0.68, "bader_charges_e": {"net_on_the_adsorbate's_atoms": 0.09, "at_its_closest_bonds_before_and_after": {"adsorbate N (which had bonds to 2 C and 1 Si)": [-1.51, -1.37], "surface Cu (which had bonds to 1 O)": [0.33, 0.55]}}, "dipole_of_the_free_adsorbate_debye": 0.64, "shift_of_the_vacuum_level_on_adsorption_eV": -1.14, "other_relaxed_structures": [{"binding": "1 of its H is bonded to 1 Cu of the surface.", "closest_bonds": ["adsorbate H (which had bonds to 1 C) to surface Cu (which had bonds to 1 O), 1.72 Å"], "energy_from_the_same_zero_eV": -1.17}], "structure": {"about": "In Å, from the slab's nearest atom, with z along the outward normal.", "cell_ang": [[11.965, 0.0, 0.0], [-5.982, 10.362, 0.0], [0.0, 0.0, 33.0]], "adsorbate": ["Si 0.19 -1.54 2.92", "C -1.21 -2.73 2.65", "H -1.02 -3.36 1.78", "H -1.28 -3.39 3.52", "H -2.18 -2.26 2.49", "C 1.82 -2.36 2.55", "H 2.65 -1.67 2.43", "H 2.03 -3.03 3.38", "H 1.77 -2.98 1.64", "C 0.27 -1.07 4.74", "H 0.40 -1.99 5.31", "H 1.12 -0.43 4.97", "H -0.63 -0.58 5.12", "C -1.22 2.02 2.77", "C 0.21 2.04 3.31", "C 0.92 1.07 2.38", "N -0.10 0.01 1.99", "C -1.45 0.56 2.44", "H -1.96 2.39 3.48", "H -1.29 2.63 1.87", "H 0.66 3.03 3.26", "H 0.24 1.69 4.34", "H 1.25 1.59 1.48", "H 1.81 0.60 2.81", "H -1.80 0.01 3.32", "H -2.20 0.39 1.66"], "nearest_atoms_of_the_slab": ["Cu 0.00 0.00 0.00", "Cu -2.70 0.10 -0.54", "Cu -1.38 3.15 -0.41", "Cu 1.74 -1.94 -0.55", "O 2.91 -0.75 0.19", "O -0.13 4.25 0.31", "Cu -1.24 -2.35 -0.54", "O -2.77 -1.60 0.09", "Cu 2.99 0.95 -0.38", "O 0.40 -3.21 -0.75", "Cu 1.40 3.62 -0.40", "O -2.73 1.94 -0.75", "O 2.98 2.74 -0.79", "Cu 0.46 -5.01 -0.35", "Cu 4.41 -1.53 -0.45", "Cu 2.91 -5.43 -0.66", "O 0.32 0.50 -1.81", "Cu -4.40 -2.11 -0.43", "Cu -4.26 2.85 -0.29", "O 0.29 -6.66 0.38"]}}, "orbital_levels_from_the_vacuum_eV": {"about": "A thin slab's edges differ from a thick crystal's, and may be those of either face. An empty level within 1.2 eV of the vacuum is left out.", "r²SCAN+rVV10": {"free_adsorbate": {"highest_filled": -4.74}, "clean_slab_on_the_mesh": {"highest_filled": -5.03, "lowest_empty": -4.17}, "with_the_adsorbate_on_the_mesh": {"highest_filled": -3.9, "lowest_empty": -2.99, "shares_of_those_on_the_adsorbate": [0.0, 0.01]}}, "HSE06": {"free_adsorbate": {"highest_filled": -5.45}, "clean_slab_on_the_mesh": {"highest_filled": -5.62, "lowest_empty": -3.61}, "with_the_adsorbate_on_the_mesh": {"highest_filled": -4.57, "lowest_empty": -2.51, "shares_of_those_on_the_adsorbate": [0.01, 0.02]}}}, "runs_below": "They are those on the slab with its adsorbate, and any that ran out of memory. The references' had like inputs, and are left out with their warnings. The first steps were stopped after six on purpose, which the DFT code can call a failure.", "run_times": ["run in the DFT code that needed more memory, 12 runs: 47 to 1,031 s each on 8 vCPUs (AMD EPYC, Intel Xeon).", "relaxations with a learned potential, and not DFT, 2 runs (122 atoms): 49 to 84 s each on one shared H100.", "search for poses with the learned potential PET-MAD-S 1.6.0 and D3, 2 runs (122 atoms): 1,528 to 2,029 s each on 16 vCPUs (AMD EPYC).", "r²SCAN+rVV10 first steps from several poses in the DFT code, 6 runs (122 atoms): 254 to 2,186 s each on 8 vCPUs (AMD EPYC, Intel Xeon).", "r²SCAN+rVV10 relaxation, 10 runs (122 atoms): 50 to 860 s each on 8 vCPUs (AMD EPYC, Intel Xeon).", "r²SCAN+rVV10 single point, 6 runs (122 atoms): 166 to 534 s each on 16 vCPUs (AMD EPYC, Intel Xeon).", "rev-vdW-DF2 and RPBE single points (122 atoms): 75 s on 8 vCPUs (AMD EPYC).", "HSE06 single point (122 atoms): 816 s on 8 vCPUs (AMD EPYC).", "ωB97M-V single point (122 atoms): 1,340 s on 16 vCPUs (AMD EPYC)."]}